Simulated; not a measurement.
{"material": "amorphous SiO₂/largely crystalline HfO₂ with an oxide layer of 50% P and 50% Tc", "family": "dipole layers between amorphous silica and largely crystalline hafnia", "design": {"dopant": "P", "codopant": "Tc", "share": 50}, "added_cations_1e14_per_cm2": {"P": 3.63, "Tc": 3.63}, "method": "Learned potentials made this structure. NEP89 quenched the two films, and PET-MAD relaxed them, and then, with every mass set to 25 u, melted the middle of the stack at 5000 K, held it at 3200 K for 4.5 ps, cooled it to 1400 K in 9 ps and then to 100 K, and relaxed it. r²SCAN at 500 eV (PAW, Γ point, dipole correction) then relaxed it for up to 12 steps, towards 0.12 eV/Å. Atoms tagged 0 stayed where the potentials put them, and those tagged 2 moved as one body. The undoped stacks' and crystalline oxides' values were calculated beforehand in the DFT code, with the same PAW files. A threshold shift is the vacuum step of a blank, which is the same stack with a layer of HfO₂, less this stack's. In trials with P alone, no chain of bonds joined the silica to the hafnia in 3 of 16 cells. The shift of such a cell is that of two separate faces with the oxide between them, and not of a bonded gate stack. In trials with Tc alone, no chain of bonds joined the silica to the hafnia in 8 of 11 cells. The shift of such a cell is that of two separate faces with the oxide between them, and not of a bonded gate stack.", "check_against_measurements": "This method missed its check: for six elements, differences between mean shifts were 0.32 V off, where 0.25 was allowed and predicting no change gives 0.44. That supports a large change's direction, and not its size. The other quantities are unchecked. No measured shift was compared for P. No measured shift was compared for Tc.", "limits": "There is no silicon channel, gate metal or fixed charge, and the layer was put at the interface by hand. The potentials have no explicit long-range electrostatics. PET-MAD's energies favour large dipoles more than r²SCAN's do, so it probably exaggerates differences between layers. The slab's free faces can set its gap. The melt's height is fixed by an assumed volume for each oxide, which the added thickness mostly repeats.", "note": "This is one small glass. Its step scatters from glass to glass by 0.6 to 1.2 V, depending on the layer, so only the mean of many is a prediction. A state's shares are as the DFT code divides it among the atoms, and another division would give other shares.", "zero_of_the_shifts": "The blank only adds HfO₂ to HfO₂, which should shift nothing, yet its vacuum step lies 0.26 ± 0.05 V from that of the stack with no layer, for an unknown cause. So the zero of these shifts is unsure by about that much, and those from the blank were mostly more negative than the measured ones.", "left_out_of_the_mean_because": "the gap was under 0.2 eV", "r2SCAN": {"vacuum_step_hafnia_less_silica_eV": 0.446, "slab_gap_eV": 0.164, "highest_filled_state_shares": {"O": 0.95, "Si": 0.0, "Hf": 0.05, "P": 0.0, "Tc": 0.0}, "lowest_empty_state_shares": {"O": 0.49, "Si": 0.01, "Hf": 0.0, "P": 0.0, "Tc": 0.49}, "threshold_shift_V": -2.831, "largest_force_left_eV_per_angstrom": 0.928, "dopants": {"P": {"effective_coordination_number": 3.92, "oxygen_bond_angstrom": 1.537, "share_of_its_oxygens_on_Si": 0.07, "share_of_its_oxygens_on_Hf": 0.73}, "Tc": {"effective_coordination_number": 3.94, "oxygen_bond_angstrom": 1.736, "share_of_its_oxygens_on_Si": 0.22, "share_of_its_oxygens_on_Hf": 0.33}}, "Si_O_Si_bridges": 45, "oxygens_on_one_Si": 6, "O_O_bonds": 0}, "structure_from_the_learned_potentials": {"cell_angstrom": [10.5, 10.5, 32.0], "elements": "O Si Si Si O O O Si O O O Si Si O Si O Si Si Si O Si O O Si O O O Si Si O O O O O Si O O Si O O Si O O O O Si O O Si O O O O Si O Si O O O Si Si O O Si O O O O O O O O Hf O O Hf O O O O Hf O O Hf Hf O Hf O O O Hf O Hf O O O O O Hf O Hf O O O Hf O O Hf O O Hf Hf O O Hf O O O O Hf Hf O O O O Hf O Hf O O Hf O O O Hf O O O Hf O Hf O O Hf O P O Tc O O O O O O O O O Tc P O O O O Tc P O O O O O Tc O O P O O", "tags": "11100011111001000110111001011001110001011000001100101011000001110010000121212211121221122211111221212111221211112122221122111122221211222222112111111111111111111111111111111111", "positions_angstrom": [[3.376, 2.952, 12.668], [4.013, 4.199, 11.802], [6.358, 7.422, 9.468], [1.159, 3.825, 6.286], [6.919, 7.622, 6.302], [6.469, 1.469, 6.523], [10.098, 4.131, 10.215], [8.851, 3.609, 11.123], [0.975, 5.93, 16.932], [7.787, 0.527, 11.467], [6.504, 8.363, 14.952], [8.874, 3.632, 6.612], [10.361, 4.846, 8.787], [3.468, 1.514, 15.06], [3.841, 4.795, 6.09], [1.033, 4.197, 7.873], [7.846, 0.888, 7.201], [7.173, 1.282, 10.147], [4.769, 10.024, 10.142], [4.77, 3.497, 5.691], [6.771, 5.514, 11.97], [10.22, 0.733, 10.662], [2.581, 8.227, 12.714], [8.081, 8.376, 7.186], [1.217, 0.791, 8.523], [8.218, 4.823, 11.936], [1.856, 8.238, 7.704], [5.931, 6.922, 14.529], [0.683, 10.35, 9.733], [8.982, 2.022, 6.905], [10.392, 9.069, 9.156], [5.589, 4.408, 12.126], [5.557, 8.627, 10.16], [6.756, 6.514, 13.213], [2.26, 1.358, 7.42], [3.602, 4.779, 7.689], [3.718, 9.927, 8.913], [9.272, 0.966, 11.927], [2.317, 4.683, 5.498], [7.675, 2.83, 10.276], [2.741, 1.876, 13.71], [7.567, 8.204, 8.745], [1.594, 2.268, 6.271], [10.159, 4.002, 5.66], [4.715, 6.122, 5.768], [6.066, 3.047, 6.574], [3.264, 5.614, 12.143], [5.604, 0.922, 10.067], [0.318, 7.854, 8.179], [0.245, 6.421, 8.953], [1.745, 9.712, 10.756], [8.157, 9.908, 6.644], [2.224, 0.466, 13.022], [4.162, 3.597, 8.632], [9.384, 2.55, 12.235], [3.041, 6.77, 13.278], [7.372, 3.883, 6.05], [3.384, 2.216, 8.232], [7.768, 0.681, 8.786], [3.17, 9.232, 7.537], [5.41, 7.195, 6.778], [3.926, 3.902, 10.201], [6.682, 6.333, 10.584], [2.65, 9.714, 12.083], [5.585, 6.609, 8.293], [2.811, 0.039, 6.644], [4.134, 10.086, 11.614], [9.612, 7.793, 7.058], [8.996, 4.578, 7.934], [4.389, 8.449, 6.846], [5.712, 3.369, 8.146], [4.36, 6.965, 14.163], [4.232, 0.07, 26.074], [8.198, 4.686, 20.695], [5.705, 0.071, 24.689], [8.227, 0.338, 22.276], [2.94, 8.827, 26.446], [8.225, 7.069, 24.494], [6.957, 8.905, 22.738], [8.904, 2.11, 21.67], [2.519, 0.196, 22.012], [8.228, 3.57, 24.496], [1.786, 8.938, 22.863], [4.232, 3.57, 26.076], [6.817, 5.323, 24.98], [10.324, 2.187, 19.209], [8.708, 6.053, 22.494], [5.7, 7.071, 24.686], [0.133, 1.82, 26.497], [0.133, 8.822, 26.499], [1.964, 5.544, 19.616], [10.051, 4.736, 22.455], [10.045, 3.544, 20.79], [1.609, 3.821, 20.756], [8.923, 7.285, 20.976], [2.979, 0.071, 24.488], [5.38, 8.819, 26.502], [4.259, 0.621, 21.25], [9.484, 3.57, 26.077], [7.721, 5.501, 17.622], [1.566, 5.325, 24.975], [1.98, 1.935, 22.831], [4.516, 9.716, 15.824], [1.689, 1.034, 20.355], [1.57, 1.822, 24.973], [0.448, 7.074, 24.684], [3.405, 5.749, 21.023], [6.82, 1.82, 24.982], [6.749, 1.699, 22.904], [10.399, 5.04, 19.31], [8.778, 6.128, 19.204], [0.004, 8.599, 20.235], [5.704, 3.571, 24.689], [6.939, 5.246, 22.865], [1.569, 8.823, 24.972], [0.454, 0.072, 24.683], [0.131, 5.322, 26.499], [5.378, 5.322, 26.502], [4.799, 3.542, 21.895], [6.75, 3.388, 21.814], [9.482, 7.071, 26.076], [8.23, 0.064, 24.496], [1.971, 5.38, 23.009], [9.964, 7.499, 15.27], [9.76, 7.708, 18.642], [3.538, 0.781, 16.932], [2.977, 3.573, 24.492], [9.487, 0.068, 26.075], [8.191, 5.323, 26.45], [8.193, 1.823, 26.451], [2.602, 7.115, 22.274], [2.937, 5.327, 26.446], [9.722, 0.255, 13.327], [0.816, 0.007, 15.647], [6.818, 8.821, 24.979], [2.973, 7.08, 24.49], [0.452, 3.573, 24.684], [2.941, 1.824, 26.445], [4.229, 7.073, 26.075], [5.381, 1.82, 26.502], [2.924, 3.755, 22.294], [1.075, 6.973, 20.922], [8.191, 8.82, 26.452], [5.477, 0.933, 19.717], [0.2, 10.199, 18.905], [0.854, 1.076, 19.052], [2.996, 9.641, 18.052], [0.408, 6.113, 15.355], [1.806, 6.237, 14.177], [9.75, 9.811, 21.628], [9.41, 1.932, 15.683], [6.531, 2.46, 20.047], [5.422, 0.319, 17.785], [2.361, 9.037, 20.418], [4.282, 2.457, 17.844], [3.046, 4.513, 18.33], [6.839, 10.171, 20.65], [0.013, 1.153, 14.742], [4.051, 3.934, 17.35], [4.449, 8.27, 22.206], [7.407, 0.099, 16.06], [9.957, 4.792, 14.952], [3.724, 4.101, 15.927], [5.897, 8.574, 21.267], [3.253, 8.687, 19.19], [4.727, 8.983, 19.669], [7.062, 3.573, 16.047], [6.557, 8.421, 17.653], [5.438, 4.66, 17.743], [2.96, 7.267, 18.78], [6.188, 9.505, 16.413], [1.756, 1.394, 17.827], [6.169, 5.931, 15.76], [6.676, 4.801, 16.733], [6.399, 7.15, 20.596], [1.191, 2.411, 14.179]]}, "structure_after_r2SCAN": {"cell_angstrom": [10.5, 10.5, 32.0], "elements": "O Si Si Si O O O Si O O O Si Si O Si O Si Si Si O Si O O Si O O O Si Si O O O O O Si O O Si O O Si O O O O Si O O Si O O O O Si O Si O O O Si Si O O Si O O O O O O O O Hf O O Hf O O O O Hf O O Hf Hf O Hf O O O Hf O Hf O O O O O Hf O Hf O O O Hf O O Hf O O Hf Hf O O Hf O O O O Hf Hf O O O O Hf O Hf O O Hf O O O Hf O O O Hf O Hf O O Hf O P O Tc O O O O O O O O O Tc P O O O O Tc P O O O O O Tc O O P O O", "tags": "11100011111001000110111001011001110001011000001100101011000001110010000121212211121221122211111221212111221211112122221122111122221211222222112111111111111111111111111111111111", "positions_angstrom": [[3.21, 3.184, 12.553], [4.013, 4.373, 11.761], [6.353, 7.432, 9.474], [1.159, 3.825, 6.286], [6.919, 7.622, 6.302], [6.469, 1.469, 6.523], [10.078, 4.149, 10.216], [8.812, 3.646, 11.112], [1.804, 6.814, 17.074], [7.786, 0.548, 11.468], [6.742, 8.783, 14.744], [8.874, 3.632, 6.612], [10.361, 4.846, 8.787], [3.38, 1.799, 14.858], [3.841, 4.795, 6.09], [1.033, 4.197, 7.873], [7.846, 0.888, 7.201], [7.173, 1.293, 10.146], [4.774, 10.037, 10.134], [4.77, 3.497, 5.691], [6.786, 5.604, 12.037], [10.211, 0.756, 10.663], [2.51, 8.37, 12.742], [8.081, 8.376, 7.186], [1.217, 0.791, 8.523], [8.204, 4.86, 11.941], [1.856, 8.238, 7.704], [6.089, 7.354, 14.471], [0.658, 10.365, 9.728], [8.982, 2.022, 6.905], [10.392, 9.069, 9.156], [5.568, 4.527, 12.193], [5.558, 8.642, 10.156], [6.877, 6.621, 13.261], [2.26, 1.358, 7.42], [3.602, 4.779, 7.689], [3.718, 9.927, 8.913], [9.269, 1.0, 11.934], [2.317, 4.683, 5.498], [7.649, 2.852, 10.265], [2.59, 2.051, 13.544], [7.567, 8.204, 8.745], [1.594, 2.268, 6.271], [10.159, 4.002, 5.66], [4.715, 6.122, 5.768], [6.066, 3.047, 6.574], [3.352, 5.842, 12.067], [5.603, 0.938, 10.048], [0.318, 7.854, 8.179], [0.245, 6.421, 8.953], [1.754, 9.734, 10.706], [8.157, 9.908, 6.644], [2.169, 0.632, 12.858], [4.162, 3.597, 8.632], [9.346, 2.592, 12.221], [3.186, 6.985, 13.228], [7.372, 3.883, 6.05], [3.384, 2.216, 8.232], [7.768, 0.681, 8.786], [3.17, 9.232, 7.537], [5.41, 7.195, 6.778], [3.967, 4.001, 10.178], [6.673, 6.377, 10.619], [2.63, 9.82, 12.04], [5.585, 6.609, 8.293], [2.811, 0.039, 6.644], [4.139, 10.12, 11.604], [9.612, 7.793, 7.058], [8.996, 4.578, 7.934], [4.389, 8.449, 6.846], [5.712, 3.369, 8.146], [4.533, 7.369, 13.996], [4.777, 0.794, 25.794], [8.686, 5.393, 20.451], [6.25, 0.795, 24.41], [8.85, 1.102, 22.016], [3.485, 9.552, 26.167], [8.77, 7.794, 24.215], [7.521, 9.616, 22.494], [9.62, 2.805, 21.491], [3.21, 0.845, 21.799], [8.773, 4.294, 24.216], [2.363, 9.649, 22.552], [4.778, 4.295, 25.797], [7.362, 6.048, 24.701], [11.038, 2.869, 19.048], [9.212, 6.758, 22.259], [6.245, 7.796, 24.407], [0.678, 2.544, 26.218], [0.678, 9.546, 26.22], [2.491, 6.277, 19.29], [10.585, 5.486, 22.17], [10.568, 4.293, 20.524], [2.111, 4.597, 20.475], [9.539, 7.984, 20.777], [3.524, 0.796, 24.209], [5.925, 9.544, 26.222], [5.125, 0.938, 21.219], [10.03, 4.294, 25.798], [8.054, 6.34, 17.434], [2.111, 6.049, 24.695], [2.579, 2.61, 22.518], [5.171, 10.602, 15.444], [2.567, 1.752, 20.043], [2.115, 2.547, 24.694], [0.994, 7.798, 24.404], [3.939, 6.433, 20.724], [7.365, 2.545, 24.702], [7.33, 2.42, 22.616], [10.866, 5.796, 19.013], [9.236, 6.893, 19.008], [0.567, 9.318, 19.979], [6.25, 4.296, 24.41], [7.412, 5.976, 22.582], [2.114, 9.547, 24.693], [0.999, 0.796, 24.404], [0.676, 6.046, 26.22], [5.923, 6.046, 26.223], [5.278, 4.108, 21.484], [7.22, 4.115, 21.576], [10.027, 7.796, 25.797], [8.776, 0.789, 24.217], [2.497, 6.087, 22.714], [10.527, 7.945, 15.301], [10.197, 8.478, 18.41], [4.166, 1.548, 16.683], [3.522, 4.297, 24.213], [10.032, 0.793, 25.796], [8.736, 6.048, 26.171], [8.738, 2.547, 26.172], [3.152, 7.788, 21.981], [3.482, 6.051, 26.166], [9.764, 0.385, 13.357], [0.562, 0.513, 15.875], [7.363, 9.545, 24.7], [3.518, 7.805, 24.211], [0.997, 4.298, 24.405], [3.486, 2.548, 26.166], [4.774, 7.797, 25.795], [5.926, 2.545, 26.223], [3.424, 4.444, 22.001], [1.665, 7.689, 20.57], [8.736, 9.545, 26.173], [6.09, 1.593, 19.508], [0.925, 10.912, 18.734], [1.593, 1.788, 18.842], [3.7, 10.363, 17.769], [0.948, 6.587, 15.62], [2.146, 6.296, 14.284], [10.314, 10.502, 21.367], [9.352, 2.569, 15.621], [7.26, 3.021, 19.855], [6.231, 1.041, 17.422], [3.08, 9.719, 20.165], [4.811, 2.833, 18.494], [3.616, 5.015, 18.161], [7.552, 10.824, 20.342], [-0.227, 1.48, 14.809], [4.734, 4.151, 17.651], [5.069, 8.779, 21.878], [8.175, 0.426, 15.539], [10.444, 5.262, 15.733], [4.538, 3.648, 16.231], [6.466, 9.384, 21.052], [3.94, 9.393, 18.911], [5.423, 9.717, 19.338], [7.572, 4.435, 15.769], [7.073, 9.051, 17.327], [6.062, 4.978, 17.808], [3.674, 7.967, 18.504], [6.766, 10.183, 16.127], [2.356, 2.085, 17.521], [6.109, 6.498, 15.863], [7.061, 5.497, 16.635], [7.099, 8.033, 20.271], [1.037, 2.536, 14.025]]}, "run_times": ["melt and quench of 2 cells with the learned potential PET-MAD, 64 runs (176 atoms): 3,109 to 8,227 s each on 4 vCPUs (AMD EPYC, Intel Xeon).", "r²SCAN relaxation, 126 runs (176 atoms): 161 to 2,006 s each on 16 vCPUs (AMD EPYC, Intel Xeon).", "HSE06 single point, 3 runs (176 atoms): 823 to 1,023 s each on 16 vCPUs (AMD EPYC)."]}